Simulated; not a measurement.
{"formula": "Li2MnO2F", "space_group": "P-1", "property": "magnetic ground state among collinear orders", "method": {"name": "r²SCAN+U (U = 1.7 eV on Mn)", "program": "dft", "known_error": "On oxides and halides with a U in our tests, it told rightly whether a magnet has a net moment or is an antiferromagnet in 158 of 184, missed measured ordered moments by 0.3 μB on average, and gave an order to 10 of 11 that really have none. Its competing phases and elements may have used any of our builds. Put on one zero, their energies agreed within 0.13 meV per atom in nine of ten, but about one magnetic run in fifty ended in another state."}, "notes": ["The moments are spins alone, and a site's is that within a sphere whose radius is about 0.4 of its atom's shortest bond.", "A label such as O1 counts that element's sites, in the structure's order.", "The crystal's structure is within 0.1 Å of space group C2/m.", "In our tests on oxides, the gap in r²SCAN with a U missed measured ones by 0.5 eV on average, and was about as often too wide as too narrow."], "caution": "Some of these results are doubtful; see the notes after them.", "values": {"magnetic_order": "antiferromagnetic", "kind_of_order_is_decided_in_this_method": true, "net_moment_μB_per_formula_unit": 0.0, "site_moments_μB": {"Mn": [3.3, -3.3], "O1": [0.06, -0.06], "O2": [0.06, -0.06]}, "list_of_orders": [{"order": "the ground state's order (spins opposed in all of the Mn–Mn pairs at 2.82 Å, all at 5.33 Å and all at 9.45 Å)", "energy_meV_per_magnetic_atom": -59}, {"order": "spins opposed in all of the Mn–Mn pairs at 2.82 Å, all at 5.33 Å and none at 9.45 Å", "energy_meV_per_magnetic_atom": -59}, {"order": "spins opposed in all of the Mn–Mn pairs at 2.82 Å, 2/3 at 5.33 Å and none at 9.45 Å", "energy_meV_per_magnetic_atom": -59}, {"order": "spins opposed in all of the Mn–Mn pairs at 2.82 Å, 2/3 at 5.33 Å and all at 9.45 Å", "energy_meV_per_magnetic_atom": -59}, {"order": "parallel spins", "energy_meV_per_magnetic_atom": 0}]}, "structure": {"cell": {"a": 2.817, "b": 3.003, "c": 14.272, "alpha": 85.93, "beta": 89.85, "gamma": 62.27}, "sites": [["Li", "1a", 0, 0, 0], ["Li", "1b", 0, 0, 0.5], ["Li", "2i", 0.3401, 0.3167, 0.1595], ["Mn", "2i", 0.3274, 0.3454, 0.6701], ["O", "2i", 0.0292, 0.9413, 0.2506], ["O", "2i", 0.3163, 0.3674, 0.4091], ["F", "2i", 0.3267, 0.3477, 0.9203]], "relaxed_in": "r²SCAN+U (U = 1.7 eV on Mn)", "starting_structure": "a calculated one from the Materials Project"}, "ground_state": {"method": "r²SCAN+U", "program": "dft", "energy_above_hull_meV_per_atom": 20}, "notes_on_the_results": {"notes": ["By their coarse meshes of k-points, the list's energies can be several meV off.", "Spins are opposed in all of the Mn–Mn pairs at 2.82 Å and in half at 3.01 Å. The spins form alternating (1 −1 0) layers, 1.5 Å apart.", "This is the lowest state found from 14 collinear starts. The list's distances and energies, per Mn, are from rougher runs with fewer k-points, on the structure relaxed from parallel spins. With the two compared states relaxed and with the full k-points, this state lies 60 meV per Mn below parallel spins. The list leaves out further states, from −59 up.", "The electrons with a U may settle in several states, and this is the lowest that a search found in this cell."]}}